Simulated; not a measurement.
{"property": "energy of a planar fault", "host": "Ti", "host_structure": "hcp", "fault": "I1 stacking fault on (0 0 0 1)", "series": ["The I1 stacking fault on (0 0 0 1) in hcp crystals", "Planar faults in hcp Ti"], "definition": "The energy is the excess over the perfect crystal, for each unit of the fault's area.", "method": "r²SCAN, with plane waves and PAW, in a periodic cell of 11 atoms with no vacuum, and one fault in its 26 Å. The stacking defines the structure, so none was searched for. The atoms and the cell relaxed along the normal, keeping the threefold symmetry. The plane waves faded out smoothly about a cutoff of 360 eV, with Gaussian smearing of 0.2 eV, and energies are taken to zero width. It was relaxed on 21×21×3 (generalised) k-points, and its energy is on 38×38×5 (generalised). The DFT code's search for lower electronic states ran on each final structure, and included magnetic ones. PBEsol, RPBE and LDA repeated it as single points on r²SCAN's structures, at 330, 330 and 330 eV. The structures were scaled by 0.989 for PBEsol, 1.011 for RPBE and 0.976 for LDA, which brings the pure host to that functional's own volume. There is no spin–orbit coupling, and no vibration or temperature. Neighbours are listed out to 3.51 Å, or to 1.22 times the nearest one's distance if that is more.", "known_errors": "Against measured intrinsic faults in eight fcc metals, three of them from compilations, the median error was 7% (11 mJ/m²) in r²SCAN, 9% in PBEsol and 21% in RPBE. Other stackings weren't checked, nor any hcp metal but Co. Cells half as long again moved 14 faults' energies by 1.2 mJ/m² (0.5%) on average, and at most by 9 (2.5%). A metal's expansion is an estimate, corrected by the finer mesh's stress and a guessed stiffness, and can differ by 0.05 Å from its relaxed structure's.", "fault_energy_mJ_per_m2": {"r2SCAN": 186, "PBEsol": 181, "RPBE": 161, "LDA": 194}, "agreement": "The methods agree on the sign. They span 33, or 18% of their mean size.", "at_the_fault_r2SCAN": {"energy_for_each_cell_of_the_plane_meV": 86.5, "area_of_that_cell_ang2": 7.46, "on_the_coarser_mesh_mJ_per_m2": 186, "expansion_along_the_normal_ang": 0.05, "before_relaxing_mJ_per_m2": 190, "layers_by_cubic_or_hexagonal_stacking": "hhhhhchhhhh", "nearest_inequivalent_atoms": [{"element": "Ti", "height_ang": -4.67, "stacking": "hexagonal", "neighbours_ang": "3 Ti at 2.863, 3 Ti at 2.890, 6 Ti at 2.936"}, {"element": "Ti", "height_ang": -2.33, "stacking": "hexagonal", "neighbours_ang": "3 Ti at 2.881, 3 Ti at 2.890, 6 Ti at 2.936"}, {"element": "Ti", "height_ang": 0.0, "stacking": "cubic", "neighbours_ang": "6 Ti at 2.881, 6 Ti at 2.936"}]}, "perfect_crystal_r2SCAN": {"space_group": "P6_3/mmc (194)", "unstrained_cell_to_which_the_indices_refer": {"a_ang": 2.936, "b_ang": 2.936, "c_ang": 4.639, "alpha": 90.0, "beta": 90.0, "gamma": 120.0}, "bulk_modulus_at_fixed_shape_and_sites_GPa": 117, "atoms": [{"element": "Ti", "neighbours_ang": "6 Ti at 2.873, 6 Ti at 2.936"}]}, "structure_r2SCAN": {"space_group": "R-3m (166)", "cell_ang": [[2.936, 0.0, 0.0], [1.468, 2.543, 0.0], [-1.468, 0.848, 25.561]], "atoms_ang": ["Ti 0.000 0.000 -0.024", "Ti 1.468 0.848 2.294", "Ti 1.468 2.543 4.620", "Ti 1.468 0.848 6.927", "Ti 1.468 2.543 9.267", "Ti 1.468 0.848 11.597", "Ti 0.000 1.695 13.927", "Ti 1.468 0.848 16.267", "Ti 0.000 1.695 18.574", "Ti 1.468 0.848 20.900", "Ti 0.000 1.695 23.218"]}, "run_times": ["r²SCAN relaxation of the perfect crystal, in the DFT code (2 atoms): 17 s on 8 vCPUs (AMD EPYC).", "r²SCAN relaxation of a fault, with single points of it and of the perfect crystal, in the DFT code (11 atoms): 159 s on 16 vCPUs (AMD EPYC).", "PBEsol search for the perfect crystal's volume, in the DFT code (2 atoms): 5 s on 8 vCPUs (AMD EPYC).", "PBEsol single points on r²SCAN's structures, in the DFT code (11 atoms): 76 s on 16 vCPUs (AMD EPYC).", "RPBE search for the perfect crystal's volume, in the DFT code (2 atoms): 7 s on 8 vCPUs (AMD EPYC).", "RPBE single points on r²SCAN's structures, in the DFT code (11 atoms): 184 s on 16 vCPUs (Intel Xeon).", "LDA search for the perfect crystal's volume, in the DFT code (2 atoms): 5 s on 8 vCPUs (AMD EPYC).", "LDA single points on r²SCAN's structures, in the DFT code (11 atoms): 162 s on 16 vCPUs (Intel Xeon)."]}